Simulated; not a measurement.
{"formula": "Ta2NiP", "space_group": "Amm2", "property": "electric field gradients and quadrupole couplings", "method": {"name": "r²SCAN", "program": "our DFT code", "known_error": "In our tests on 74 crystals, 83 quadrupole couplings of various elements lay typically 10% from the measured ones, and within 25% four times in five, though small ones can be far off."}, "notes": ["The gradients are for atoms at rest. Vzz is the tensor's principal value of largest size. A coupling is the size of eQVzz/h, for the isotope's tabulated quadrupole moment Q (Stone, IAEA, INDC(NDS)-0833, 2021). A site's number counts its element's sites in the structure's order.", "Spin–orbit coupling is left out, which can move the gradients at and beside Ta. In our tests it moved some heavy elements' by next to nothing, and Bi's in Bi₂Se₃ by over half.", "The gradient at Ni is less sure than the known error says. In our repeats of gradients over 0.3 × 10²¹ V/m² that passed our other checks, our DFT code's and VASP's sizes differed by over a quarter at 17 of 48 sites of Ni and 12 of 44 of Ir, against 4% of all others."], "caution": "Some of these results are doubtful; see the notes after them.", "structure": {"cell": {"a": 3.501, "b": 3.451, "c": 9.434}, "sites": [["Ta", "2a", 0, 0, 0], ["Ta", "2b", 0.5, 0, 0.3115], ["Ni", "2a", 0, 0, 0.7247], ["P", "2b", 0.5, 0, 0.588]], "relaxed_in": "r²SCAN", "starting_structure": "a calculated one from the Alexandria database"}, "values": {"sites": {"Ta1": {"Vzz_1e21_V_per_m2": -26.7, "asymmetry": 0.21, "isotope": "181Ta", "quadrupole_coupling_size_MHz": 2043, "highest_NQR_line_MHz": 436}, "Ta2": {"Vzz_1e21_V_per_m2": 17.8, "asymmetry": 0.57, "isotope": "181Ta", "quadrupole_coupling_size_MHz": 1361, "highest_NQR_line_MHz": 282}, "Ni": {"Vzz_1e21_V_per_m2": -2.23, "asymmetry": 0.91, "Vzz_axis": "along b", "isotope": "61Ni", "quadrupole_coupling_size_MHz": 8.75, "highest_NQR_line_MHz": 4.95}, "P": {"Vzz_1e21_V_per_m2": -1.24, "asymmetry": 0.8}}}, "ground_state": {"method": "r²SCAN", "program": "our DFT code", "energy_above_hull_meV_per_atom": 30, "magnetic_order": "none"}, "notes_on_the_results": {"notes": ["By Löwdin's projections, Ni's d orbitals hold 8.80 electrons, and dxy + dx²−y² − (dxz + dyz)/2 − dz² is −0.07, with z along the axis of Vzz. These counts move charge from anions to cations, so they compare only between sites with like neighbours, and to about 0.03 electron. A positive imbalance makes Vzz more positive, but uneven p orbitals, which aren't counted, often outweigh it.", "At Ta1, Ta2 and P, a coarser mesh of k-points may change the gradient by up to a quarter, or by 0.04 × 10²¹ V/m² where it is small.", "Where the asymmetry is near 1, Vzz's sign and axis say little.", "The remaining notes are on the crystal's structure and ground state.", "The crystal lies 30 meV per atom above another structure of this formula, one from Alexandria in space group P2_1/m."]}, "run_times": {"this_property": ["Our DFT code, r²SCAN single point with electric field gradients, 2 runs (4 atoms): 11 s (7,344 k-points) and 37 s (17,664 k-points) on 16 vCPUs.", "Our DFT code, r²SCAN single point (4 atoms, 3,840 k-points): 1.8 min on 4 vCPUs (Intel Xeon).", "Together these used 20 vCPU-minutes."]}}